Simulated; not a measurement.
{"formula": "CuIn2AsSe2", "space_group": "I-4m2", "property": "Bader charges", "method": {"name": "r²SCAN+rVV10, with Bader's analysis of the density", "program": "our DFT code", "known_error": "In our tests on over 100 crystals, our DFT code's and VASP's mean charges of an element differed by 0.01 e in the median, and by about 0.3 e at most, in perchlorates, where our DFT code's match a calculation with all the electrons."}, "notes": ["A Bader charge is not an oxidation state: in a salt it's usually smaller, and in an alloy it also counts how the atoms share the space.", "Our own script averages the atoms' charges, and gives any maximum of the density on a bond between two like atoms of a non-metal or metalloid to those atoms.", "Electrons between the atoms, as in an electride, count as an atom's unless the density has a maximum there.", "The remaining notes are on the crystal's structure and ground state.", "r²SCAN+rVV10 puts Cu's and Ag's filled d levels too high, so such a compound's gap is typically 0.6 to 1.1 eV too narrow, and can close."], "structure": {"cell": {"a": 4.189, "c": 17.451}, "sites": [["Cu", "2a", 0, 0, 0], ["In", "4e", 0, 0, 0.3391], ["As", "2c", 0, 0.5, 0.25], ["Se", "4f", 0, 0.5, 0.57]], "relaxed_in": "r²SCAN+rVV10", "starting_structure": "a calculated one from the Materials Project"}, "values": {"mean_charges_e": {"Cu": 0.41, "In": 0.97, "As": -0.83, "Se": -0.76}, "mean_basin_volumes_Å3": {"Cu": 15.7, "In": 22.1, "As": 32.0, "Se": 30.6}}, "ground_state": {"method": "r²SCAN+rVV10", "program": "our DFT code", "energy_above_hull_meV_per_atom": 9, "magnetic_order": "none"}, "run_times": {"this_property": ["Our DFT code, r²SCAN+rVV10 single point with Bader charges (6 atoms, 576 k-points): 26 s on 4 vCPUs (AMD EPYC)."]}}